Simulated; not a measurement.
{"material": "amorphous In₇₂Ga₂₈ oxide", "family": "amorphous oxide semiconductors", "design": {"base": "In", "second": "Ga", "second_percent": 28, "third": null, "third_percent": 0, "fourth": null, "fourth_percent": 0}, "nominal_atomic_percent": {"Ga": 11.2, "In": 28.8, "O": 60.0}, "method": "One cell of this glass, which learned potentials quenched from the melt and DFT then relaxed. One cell's values scatter about the glass's. Springs kept the hot anions from pairing. So fast a quench leaves more disorder than a real glass has, and the composition may really crystallise or unmix. VASP then calculated the cells in r²SCAN+rVV10 at one k-point, without spin. A cell counts as relaxed if no force is over 0.15 eV/Å. A learned potential proposes how the ions follow a strain or a field, and directions in which it slides are pinned. That can leave one cell's modulus a fifth too high. The moduli are Voigt's averages, an upper bound. Neighbours are counted within 1.32 times the cation's usual distance to its three nearest anions, and their means are over the cations. The mean bond length averages each kind of bond's median. The formation energy is from the elements' crystals and molecules, whose runs had their own cutoff and k-meshes, with no correction. The electrons' responses are plain r²SCAN's. ε∞ is from our DFT code, by perturbation theory on a 3×3×3 mesh, with the cells as VASP had relaxed them. The ions' part of κ is VASP's, with Born charges from a finite field at one k-point. The spectrum is VASP's, of independent electrons on a 3×3×3 mesh, with the empty bands raised by HSE06's shift. Tauc's line is fitted where α is 30,000 to 200,000 per cm, and no gap is given where it ends well below the cells' lowest transitions. The index is at 633 nm, from our DFT code's ε∞, with that spectrum's dispersion.", "check_against_measurements": {"summary": "Against measurements on dense films and bulk glasses of oxides and oxynitrides, this method's mean error, and its root-mean-square error in a change, were: density 1% low and 5% (45 cases); Young's modulus 18% low and 21% (29 cases); index 1% high and 3% (34 cases); dielectric constant κ 3% low and 37% (76 cases); Tauc gap 13% low and 23% (31 cases, and 1 with no value). Over amorphous materials of all sorts, they were 1% high and 2% for 50 bond lengths, and 1% high and 13% for 53 coordination numbers. No formation energy or thermal conductivity was compared. Those cases had ε∞ from VASP's finite field at one k-point, so the index and κ with our DFT code's ε∞ haven't been compared with measurements.", "properties": {"density": {"bar": "met", "least_change_taken_as_resolved": "12%"}, "Young's modulus": {"bar": "missed, with an error in a change of 21% (23% among films), against a bar of 11% and 64% for predicting no change", "least_change_taken_as_resolved": "26%"}, "refractive index": {"bar": "missed, with an error in a change of 4.1% among films, against a bar of 3.5% and 19% for predicting no change", "least_change_taken_as_resolved": "7%"}, "dielectric constant κ": {"bar": "missed, with an error in a change of 37% (45% among films), against a bar of 15% and 90% for predicting no change", "least_change_taken_as_resolved": "57%"}, "mean bond length": {"bar": "missed, with an error in a change of 2.7% among films, against a bar of 2% and 22% for predicting no change", "least_change_taken_as_resolved": "4%"}, "mean coordination number": {"bar": "missed, with an error in a change of 13% (15% among films), against a bar of 10% and 69% for predicting no change", "least_change_taken_as_resolved": "17%"}}}, "atoms_in_the_cell": {"Ga": 12, "In": 28, "O": 60}, "density_g_per_cm3": 6.471, "youngs_modulus_gpa": 107.872, "mean_coordination": 5.225, "mean_bond_length_angstrom": 2.082, "formation_energy_ev_per_atom": -1.853, "static_dielectric_constant": 18.841, "refractive_index": 2.141, "bulk_modulus_gpa": 120.237, "shear_modulus_gpa": 39.939, "electronic_dielectric_constant": 4.318, "hse06_gap_between_levels_at_gamma_ev": 2.352, "failures": [], "structure_from_the_learned_potential": {"cubic_cell_side_angstrom": 10.9, "positions_angstrom": {"Ga": [[6.081, 1.515, 8.805], [6.564, 0.641, 4.587], [5.129, 2.82, 6.414], [2.779, 10.179, 1.241], [3.987, 7.635, 2.829], [10.647, 4.144, 9.1], [4.337, 1.788, 0.382], [0.294, 1.346, 2.209], [1.713, 8.54, 9.564], [1.213, 0.658, 10.036], [1.559, 3.324, 0.26], [10.299, 5.458, 6.23]], "In": [[1.027, 2.239, 6.793], [1.972, 6.319, 0.9], [7.964, 2.557, 2.617], [3.456, 2.038, 3.772], [10.004, 9.658, 0.878], [3.371, 4.269, 8.751], [6.392, 5.728, 6.84], [5.023, 4.562, 1.997], [5.243, 8.575, 5.626], [6.878, 9.526, 9.182], [3.257, 5.427, 5.307], [0.022, 7.616, 3.746], [10.294, 10.318, 7.828], [6.215, 10.079, 1.524], [9.501, 10.873, 4.268], [7.944, 5.561, 4.035], [9.543, 5.202, 1.221], [8.229, 8.333, 6.07], [9.784, 7.306, 9.269], [8.654, 2.789, 6.633], [7.063, 4.394, 10.026], [2.06, 10.463, 4.589], [3.423, 0.017, 7.529], [9.083, 1.732, 10.405], [4.472, 7.292, 8.926], [0.579, 4.206, 3.741], [1.861, 7.648, 6.701], [7.021, 7.264, 0.853]], "O": [[6.891, 9.857, 5.213], [0.446, 8.409, 8.144], [7.905, 9.277, 0.515], [1.35, 3.739, 8.203], [1.116, 6.028, 5.431], [0.256, 4.908, 10.788], [4.545, 10.874, 0.666], [6.699, 2.441, 7.314], [3.24, 6.027, 7.4], [2.375, 10.053, 10.28], [8.262, 3.418, 0.643], [5.086, 4.517, 5.744], [5.167, 1.726, 4.956], [3.862, 10.049, 5.667], [10.621, 3.682, 5.713], [9.528, 6.811, 5.135], [0.192, 2.355, 10.234], [6.749, 0.723, 2.741], [10.264, 10.766, 9.907], [3.998, 2.448, 7.808], [3.053, 0.187, 2.909], [9.399, 1.123, 1.723], [8.884, 3.432, 8.886], [5.556, 5.198, 8.687], [6.648, 4.105, 3.241], [10.037, 1.37, 7.12], [5.977, 7.823, 7.471], [3.851, 7.341, 4.679], [0.392, 0.944, 4.001], [5.733, 8.244, 10.302], [5.614, 2.618, 10.216], [10.325, 5.721, 8.037], [5.666, 8.259, 2.393], [5.332, 10.804, 8.334], [2.697, 7.069, 10.045], [1.111, 2.978, 2.045], [8.436, 6.169, 10.392], [2.485, 1.323, 5.689], [9.726, 9.705, 5.912], [3.518, 5.893, 2.413], [2.631, 1.839, 10.614], [2.956, 4.497, 10.832], [0.144, 8.022, 10.821], [2.518, 3.785, 4.351], [7.545, 0.624, 9.558], [0.935, 0.006, 1.164], [4.344, 2.663, 1.992], [1.231, 8.699, 5.015], [8.208, 1.605, 4.726], [5.957, 5.517, 0.513], [6.817, 7.022, 5.164], [8.442, 6.63, 2.291], [9.934, 9.279, 2.946], [9.455, 4.114, 3.129], [1.45, 0.475, 8.118], [3.084, 8.752, 8.011], [8.185, 4.793, 6.144], [0.511, 6.029, 2.455], [2.596, 8.435, 1.926], [8.581, 8.735, 8.197]]}}, "structure_relaxed_by_dft": {"cubic_cell_side_angstrom": 10.875, "positions_angstrom": {"Ga": [[6.057, 1.514, 8.782], [6.547, 0.647, 4.575], [5.113, 2.818, 6.4], [2.775, 10.15, 1.232], [3.973, 7.619, 2.833], [10.623, 4.133, 9.078], [4.331, 1.781, 0.381], [0.298, 1.343, 2.21], [1.712, 8.518, 9.537], [1.208, 0.657, 10.009], [1.558, 3.324, 0.261], [10.268, 5.446, 6.215]], "In": [[1.02, 2.23, 6.772], [1.963, 6.311, 0.898], [7.941, 2.562, 2.611], [3.442, 2.029, 3.762], [9.982, 9.638, 0.871], [3.366, 4.258, 8.741], [6.382, 5.722, 6.831], [4.995, 4.551, 1.982], [5.243, 8.562, 5.612], [6.852, 9.492, 9.148], [3.254, 5.412, 5.277], [0.017, 7.6, 3.722], [10.267, 10.292, 7.804], [6.215, 10.059, 1.509], [9.458, 10.85, 4.241], [7.915, 5.553, 4.028], [9.527, 5.19, 1.225], [8.222, 8.312, 6.051], [9.767, 7.294, 9.257], [8.634, 2.783, 6.603], [7.054, 4.388, 10.0], [2.05, 10.43, 4.582], [3.412, 0.006, 7.505], [9.055, 1.723, 10.377], [4.465, 7.265, 8.908], [0.577, 4.199, 3.743], [1.863, 7.619, 6.68], [7.005, 7.246, 0.856]], "O": [[6.897, 9.841, 5.2], [0.444, 8.383, 8.116], [7.897, 9.243, 0.507], [1.356, 3.718, 8.192], [1.109, 5.999, 5.401], [0.265, 4.909, 10.764], [4.542, 10.838, 0.654], [6.691, 2.434, 7.292], [3.227, 6.0, 7.376], [2.389, 10.034, 10.24], [8.252, 3.413, 0.644], [5.082, 4.517, 5.729], [5.15, 1.73, 4.937], [3.87, 10.033, 5.632], [10.588, 3.661, 5.708], [9.502, 6.801, 5.113], [0.18, 2.351, 10.222], [6.732, 0.732, 2.724], [10.235, 10.734, 9.882], [3.998, 2.435, 7.811], [3.036, 0.181, 2.898], [9.371, 1.105, 1.733], [8.85, 3.43, 8.865], [5.537, 5.188, 8.67], [6.622, 4.106, 3.226], [9.999, 1.369, 7.131], [5.979, 7.821, 7.47], [3.835, 7.331, 4.687], [0.387, 0.945, 4.009], [5.707, 8.226, 10.292], [5.611, 2.629, 10.199], [10.305, 5.716, 8.023], [5.656, 8.249, 2.406], [5.325, 10.77, 8.293], [2.695, 7.041, 10.017], [1.117, 2.976, 2.049], [8.415, 6.155, 10.367], [2.485, 1.311, 5.687], [9.712, 9.691, 5.886], [3.491, 5.874, 2.43], [2.631, 1.843, 10.567], [2.968, 4.498, 10.822], [0.162, 7.998, 10.81], [2.504, 3.759, 4.366], [7.511, 0.612, 9.559], [0.935, 0.006, 1.151], [4.325, 2.651, 1.993], [1.234, 8.662, 4.999], [8.189, 1.622, 4.714], [5.94, 5.506, 0.508], [6.786, 7.015, 5.145], [8.425, 6.622, 2.291], [9.903, 9.258, 2.933], [9.427, 4.105, 3.135], [1.435, 0.461, 8.089], [3.091, 8.729, 7.978], [8.169, 4.795, 6.145], [0.505, 6.007, 2.446], [2.571, 8.403, 1.919], [8.565, 8.713, 8.175]]}}, "run_times": ["melt and quench on the learned potential PET-MAD-S 1.6 (100 atoms): 9,880 s on 4 vCPUs (Intel Xeon).", "r²SCAN response to a field in our DFT code, 4 runs (100 atoms): 27 to 31 s each on one H100."]}